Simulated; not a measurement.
{"formula": "CuI", "space_group": "F-43m", "property": "the electronic and static permittivities, Born charges and optical vibrations at Γ", "method": {"name": "a repeat of the dielectric response, starting from the crystal as relaxed in r²SCAN+rVV10", "program": "VASP 6.6.1", "run_in": "r²SCAN+rVV10", "the_first_calculation_was_run_in": "r²SCAN+rVV10", "as_run": ["VASP calculated the response to a field from finite fields, and the vibrations at Γ from displacements in r²SCAN+rVV10, for the crystal as our DFT code relaxed it."], "by_quantity": ["birefringence: r²SCAN+rVV10, of the electrons alone, at long wavelengths; in size", "refractive index: r²SCAN+rVV10, of the electrons alone, at long wavelengths"], "the_first_calculation_in_general": "Perturbation theory gives the electronic permittivity and, except in most magnets, the Born charges. Where it can't take the ground state's functional, another stands in. Harmonic vibrations give the ions' part. Against measurements, r²SCAN's electronic permittivity was typically 5% off (HSE06's 2%), at worst 31% high or 66% low, and the top frequency 3%. Across 120 crystals, r²SCAN's static permittivity was typically 4% off below 20, and 21% above. Our DFT code gives the electrons' response and force constants. A repeat uses VASP. Our own scripts take slopes where runs give only forces or Berry phases, impose symmetry and sum rules, find the modes, and apply Gonze and Lee's formulas.", "caveats": ["VASP's response to a field is on a fixed k-mesh, and unlike our DFT code's has no test of its own error."]}, "notes": ["VASP calculated the response to a field from finite fields, and the vibrations at Γ from displacements in r²SCAN+rVV10, for the crystal as our DFT code relaxed it.", "VASP's response to a field is on a fixed k-mesh, and unlike our DFT code's has no test of its own error. We set its finite fields up to 2.5 times as strong as those from which VASP warns of tunnelling."], "values": {"electronic_permittivity": 5.77, "static_permittivity": 6.9, "refractive_index": 2.401, "birefringence": 0, "lowest_optical_vibration_at_Γ_in_cm⁻¹": 137, "highest_vibration_at_Γ_without_the_longitudinal_shift_in_cm⁻¹": 137, "highest_vibration_at_Γ_with_the_longitudinal_shift_in_cm⁻¹": 150}, "structure": {"cell": {"a": 5.981}, "sites": [["Cu", "4a", 0, 0, 0], ["I", "4c", 0.25, 0.25, 0.25]], "relaxed_in": "r²SCAN+rVV10", "starting_structure": "a measured one from the Crystallography Open Database"}, "notes_on_the_results": {"notes": ["Electronic permittivity ε∞, with the ions held: 5.77. Well below the gap and above the vibrations, the mean gives a refractive index of 2.401.", "Born charges in e, as means over directions: Cu +1.00, I −1.00.", "Static permittivity, with the ions free and the cell held: 6.94. The ions' part comes from the vibration at 137 cm⁻¹, whose kinetic energy is 67% Cu and 33% I.", "Optical vibrations at Γ, without the longitudinal shift, in cm⁻¹: 137* (×3). Those marked * are infrared-active. With the field that a long polar wave brings, the highest frequency in any direction is 150 cm⁻¹."]}, "run_times": {"this_calculation": ["VASP, r²SCAN+rVV10 finite-field permittivity and Born charges with their ground state (2 atoms, 7×7×7 k-mesh): 17 min on 16 vCPUs (AMD EPYC).", "VASP, r²SCAN+rVV10 forces in one displaced cell for Γ phonons, 2 runs (2 atoms, 7×7×7 k-mesh): 24 to 33 s each on 16 vCPUs (AMD EPYC).", "Together these used 4.9 vCPU-hours."]}}